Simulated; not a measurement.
{"reaction": "[Hf(OH)₂(H₂O)₆]²⁺ + HF ⇌ [HfF(OH)(H₂O)₅]²⁺ + 2 H₂O", "what": "Exchange of hydroxide, oxide or water for HF, to give Hf(IV) with 1 × fluoride, at a net charge of +2", "ligand": {"name": "fluoride", "as_a_neutral_molecule": "HF", "SMILES_without_its_movable_protons,_and_with_its_donors_numbered": "[F-:1]"}, "about": "An equilibrium in water at 25 °C and infinite dilution, of the sort that decides what wet etches, cleans and polishes dissolve and keep in solution. A complex here has one central atom, and is given in its lowest form found, with whatever number of bound waters that has. Ions and ligands are crossed to fill series, so many of these species would really precipitate, polymerise or react further, or form too slowly to be seen, and none of that is considered.", "series": ["Exchange of hydroxide, oxide or water for HF, to give M(IV) with 1 × fluoride, at a net charge of +2", "Exchange of hydroxide, oxide or water for L, with a charge of 0, to give Hf(IV) with 1 × L, at a net charge of +2", "Exchange of hydroxide, oxide or water for HF, to give Hf(IV) with n × fluoride, at a net charge of +2", "Exchange of hydroxide, oxide or water for HF, to give Hf(IV) with 1 × fluoride, at a net charge of q"], "method": {"solvent": "There are two models of the water, both inside a continuum. The fuller one gives each solute 12 explicit outer waters, beyond any that are bound to its centre. The other has no outer waters. The continuum has no hydrogen bonds, and hydrates small or highly charged ions too weakly, so without outer waters a reaction that neutralises charge is often too favourable by many powers of ten.", "structures": "The learned potential OrbMol-v2, with a cheap continuum and corrections from DFT, searched the number of bound waters, the donors, the protons' places, the shape and the conformation. The lowest forms were then relaxed in B3LYP-D4 by PySCF, in C-PCM water with SMD's radii, with def2-SVP on H to F, def2-TZVP on heavier atoms (less the main groups' f functions), and diffuse functions on N, chalcogens and halogens. They were ranked by their free energy in ωB97M-V, the main method, less 8 kJ/mol for each bound water, which is our estimate of its gain from outer waters. The lowest was given outer waters, as were any close second and any likely form with one or two more bound waters, which may last only among outer ones. The lowest of those was then taken, by that method and the potential's vibrations, or by DFT's own where those were in doubt. It's used in every method. The model with no outer waters uses the form from which that cluster was begun, which needn't be its own lowest. Except under its clusters, a species is described below as it is with no outer waters.", "outer_waters": "The learned potential searched about 250 arrangements of the outer waters on that form, and B3LYP-D4 relaxed the whole of the likeliest cluster in which the solute keeps its protons and ligands. Its vibrations are from one-sided differences of DFT's forces, less the potential's estimate of their anharmonic error. A solute X has the chemical potential of X(H₂O)₁₂, less that of (H₂O)₁₂ at a twelfth of the liquid's concentration. One minimum so stands for the liquid's many arrangements. Bound waters may come off as it relaxes, which leaves more than 12 outer ones, and those further ones are subtracted at water's own chemical potential. The solute's conformation isn't searched again among the waters, so it may keep an inner hydrogen bond that they would really open. A free ligand, or an ion with only water's ligands, usually has the mean of two or three independent searches. Any CCSD(T) value with outer waters is ωB97M-V's, plus what CCSD(T) changes in the reaction without them, in which each proton is for this counted as H₃O⁺ less H₂O. There is none if a species has another form among the waters.", "free_energies": "All methods share the terms for nuclear motion: a rigid rotor with B3LYP-D4's unscaled harmonic vibrations, from differences of its forces, with Grimme's free-rotor entropy for modes under about 100 cm⁻¹. Small imaginary wavenumbers, which waters' nearly free turns often give, count as real. The terms include the spin's multiplicity and the symmetry number, which for a complex and its clusters is that of its donors on the nearest ideal polyhedron, halved if it's chiral and its ligand isn't. A linear complex has the whole molecule's, if that is larger. Other forms, conformers and orbital degeneracy aren't counted. Solutes are at 1 mol/L, and water is the pure liquid.", "stand_ins": "So it searched again, with a closed-shell element standing in for the centre, for the outer waters of [Hf(OH)₂(H₂O)₆]²⁺, and for the outer waters of [HfF(OH)(H₂O)₅]²⁺. DFT relaxed both results with the real element, and the second was taken if it was clearly lower or a new form.", "energies": "Final energies are single points by PySCF, in the def2-TZVPD basis with density fitting, in SMD's continuum of water at 25 °C, with SMD18's radii for Br and I and at least 2 Å for each metal. Elements past Kr have def2's scalar-relativistic core potentials, and there is no other relativity, no spin–orbit coupling and no counterpoise correction. The second continuum is C-PCM, with 1.2 times the van der Waals radii (1.32 Å for H, and at least 2.4 Å for metals) and no surface tensions. The values in a vacuum are on the same structures. There most ions with two or more negative charges don't bind their last electrons, which only the basis holds in. CCSD(T) is a composite estimate of its basis limit in a vacuum, with ωB97M-V's solvation energy added: Hartree–Fock in quadruple zeta, MP2's correlation extrapolated from triple and quadruple zeta (both by PySCF), and Psi4's DLPNO-CCSD(T) less its local MP2 in triple zeta, with its normal cut-offs, but for a tight one on pairs and looser ones on triples. The bases are jun-cc-pV(n+d)Z for H, B to F and Al to Cl, cc-pwCVnZ for the d block, and aug-cc-pwCVnZ less its highest diffuse shell for the heavier p block, with core potentials from Cu on. The d block's outer cores and the heavier p block's d shells are correlated, and other cores are frozen. On 14 small reactions of ours, the local approximation was 0.014 eV (0.6% of their mean size) from canonical CCSD(T) on average, and at most 0.04 eV (3%), and bound every complex a little too weakly.", "water": "With outer waters, a water molecule's chemical potential is the step from (H₂O)₁₂ to (H₂O)₁₃, by the means of about 16 searches of each. Without them, it's that of one molecule in the continuum, at 55.34 mol/L.", "properties": "Charges, spins and Wiberg's bond orders are of ωB97M-V's orbitals in SMD, in intrinsic atomic orbitals that are built on the free atoms' Hartree–Fock orbitals. The frontier levels are that calculation's too, where the lowest empty one is often a diffuse state, and the dipole is about the centre of mass.", "tests": "Of 464 species that were searched again with twice the starts, 13 came out over 14 kJ/mol lower with outer waters, which is 2.5 powers of ten in a constant, and 13 as much higher. The largest fall was 25 kJ/mol. Of 925 searches of outer waters on ions that had several, 1 ended over 25 kJ/mol above their middle one, or the lower of two. Such a stray is left out, but wouldn't be noticed in a complex with a ligand, which nearly always has only one. In 189 reactions with no outer waters, ωB97M-V/def2-QZVPPD was 2.9 kJ/mol from the main method on average (4.2% of their free energies' mean size). In 189 reactions with no outer waters, ωB97M-V by Psi4 was 0.9 kJ/mol from the main method on average (1.3% of their free energies' mean size).", "runs": "The runs below include those on rival forms, whose warnings needn't apply to the forms that are used."}, "results": [{"model": "with 12 outer waters", "equation": "[Hf(OH)₂(H₂O)₆]²⁺ + HF ⇌ [HfF(OH)(H₂O)₅]²⁺ + 2 H₂O", "known_error": "We found too few measured constants of this sort to check it. As a rough guide, this is the check of our binding constants. Against 553 binding constants that were measured, or follow from measured constants, ωB97M-V's values with 12 outer waters were 2.5 powers of ten off on average (50% of their mean size), with a mean error of +1.8.", "scatter": "Independent searches of one solute's outer waters scatter by about 6 kJ/mol, which here is a standard deviation of about 1.4 in the value.", "log₁₀ K of exchange": {"ωB97M-V": 9.6, "PBE0-D3(BJ)": 11.2, "r²SCAN-D4": 8.7, "CCSD(T)": 10.5}, "agreement": "The 4 methods agree in sign, and span 2.5, or 26% of ωB97M-V's value. They share the structures and the model of the water, whose errors aren't in that spread."}, {"model": "with no outer waters", "equation": "[Hf(OH)₂(H₂O)₆]²⁺ + HF ⇌ [HfF(OH)(H₂O)₅]²⁺ + 2 H₂O", "known_error": "We found too few measured constants of this sort to check it. As a rough guide, this is the check of our binding constants. Against 553 binding constants that were measured, or follow from measured constants, ωB97M-V's values with no outer waters were 9.3 powers of ten off on average (185% of their mean size), with a mean error of +9.3.", "log₁₀ K of exchange": {"ωB97M-V": 12.1, "PBE0-D3(BJ)": 13.1, "r²SCAN-D4": 12.4, "LC-ωPBE-D3(BJ)": 13.7, "CCSD(T)": 13.0}, "agreement": "The 5 methods agree in sign, and span 1.6, or 13% of ωB97M-V's value. They share the structures and the model of the water, whose errors aren't in that spread.", "in_another_continuum": {"ωB97M-V in C-PCM": 9.9}}], "free_energy's_parts_kJ_per_mol": {"ωB97M-V energy in a vacuum": 47.9, "ωB97M-V SMD solvation": -83.5, "B3LYP-D4 nuclear motion, with spin and symmetry": -33.5, "total with no outer waters": -69.2, "ωB97M-V change to the model with outer waters": 14.2, "total with 12 outer waters": -54.9}, "species": [{"species": "[Hf(OH)₂(H₂O)₆]²⁺", "spin": "singlet", "coordination_number": 8, "shape": "dodecahedral", "bonds_to_the_centre": [{"donor": "OH", "B3LYP-D4_lengths_Å": [2.014, 2.015], "ωB97M-V_bond_orders": [0.83, 0.83]}, {"donor": "H₂O", "B3LYP-D4_lengths_Å": [2.299, 2.301, 2.313, 2.314, 2.368, 2.37], "ωB97M-V_bond_orders": [0.34, 0.34, 0.34, 0.34, 0.3, 0.3]}], "ωB97M-V_charges_e": {"Hf": 1.75, "H₂O, on average": 0.2, "OH, on average": -0.47}, "most_positive_proton": {"on": "O", "ωB97M-V_charge_e": 0.444, "B3LYP-D4_bond_length_Å": 0.971}, "ωB97M-V_levels_eV": {"highest filled": -10.858, "lowest empty": 0.367}, "ωB97M-V_dipole_D": 13.22, "ωB97M-V_SMD_solvation_energy_kJ_per_mol": -984.5, "CCSD_T1_diagnostic": 0.013, "B3LYP-D4_zero_point_energy_kJ_per_mol": 460.3, "symmetry_number": 1.0, "searched": {"relaxations by the learned potential": 264, "constitutions ranked by DFT": 10, "forms that DFT began to relax": 6}, "other_forms": [{"form": "[Hf(OH)₂(H₂O)₅]²⁺", "spin": "singlet", "shape": "pentagonal bipyramidal", "donors": {"H₂O": 5, "OH": 2}, "free_energy_above_it_with_no_outer_waters_kJ_per_mol": {"ωB97M-V": -10.1, "PBE0-D3(BJ)": -17.0, "r²SCAN-D4": -9.5, "LC-ωPBE-D3(BJ)": -16.7}}, {"form": "[Hf(OH)₂(H₂O)₄]²⁺", "spin": "singlet", "shape": "octahedral", "donors": {"OH": 2, "H₂O": 4}, "free_energy_above_it_with_no_outer_waters_kJ_per_mol": {"ωB97M-V": -8.2, "PBE0-D3(BJ)": -18.9, "r²SCAN-D4": -3.6, "LC-ωPBE-D3(BJ)": -21.2}}], "forms_compared_with_outer_waters": {"about": "Each is from its own search, and as DFT left it. Their free energies are by ωB97M-V and the learned potential's vibrations, and are unsure by about 10 kJ/mol. ", "forms": [{"form": "[Hf(OH)₂(H₂O)₆]²⁺", "spin": "singlet", "shape": "dodecahedral", "donors": {"H₂O": 6, "OH": 2}, "free_energy_kJ_per_mol": 0}, {"form": "[Hf(OH)₂(H₂O)₅]²⁺", "spin": "singlet", "shape": "capped trigonal prismatic", "donors": {"H₂O": 5, "OH": 2}, "free_energy_kJ_per_mol": 2}]}, "its_clusters_with_outer_waters": [{"hydrogen_bonds_given_to_the_outer_waters": 8, "hydrogen_bonds_taken_from_them": 2, "ωB97M-V_charge_on_them_e": 0.48, "B3LYP-D4_bonds_to_the_centre_Å": {"OH": [2.056, 2.064], "H₂O": [2.227, 2.276, 2.305, 2.316, 2.347, 2.364]}, "ωB97M-V_chemical_potential_less_that_with_no_outer_waters_kJ_per_mol": -42.9}, {"hydrogen_bonds_given_to_the_outer_waters": 10, "hydrogen_bonds_taken_from_them": 3, "ωB97M-V_charge_on_them_e": 0.54, "B3LYP-D4_bonds_to_the_centre_Å": {"OH": [2.065, 2.069], "H₂O": [2.242, 2.246, 2.3, 2.319, 2.34, 2.371]}, "ωB97M-V_chemical_potential_less_that_with_no_outer_waters_kJ_per_mol": -46.0}]}, {"species": "HF", "spin": "singlet", "most_positive_proton": {"on": "F", "ωB97M-V_charge_e": 0.511, "B3LYP-D4_bond_length_Å": 0.936}, "ωB97M-V_most_negative_donor's_charge_e": -0.51, "ωB97M-V_levels_eV": {"highest filled": -14.327, "lowest empty": 2.126}, "ωB97M-V_dipole_D": 2.17, "ωB97M-V_SMD_solvation_energy_kJ_per_mol": -17.9, "CCSD_T1_diagnostic": 0.01, "B3LYP-D4_zero_point_energy_kJ_per_mol": 23.4, "symmetry_number": 1, "searched": {"relaxations by the learned potential": 88, "constitutions ranked by DFT": 1, "forms that DFT began to relax": 1}, "its_clusters_with_outer_waters": [{"hydrogen_bonds_given_to_the_outer_waters": 1, "hydrogen_bonds_taken_from_them": 2, "ωB97M-V_charge_on_them_e": 0.17, "ωB97M-V_chemical_potential_less_that_with_no_outer_waters_kJ_per_mol": -12.1}, {"hydrogen_bonds_given_to_the_outer_waters": 1, "hydrogen_bonds_taken_from_them": 1, "ωB97M-V_charge_on_them_e": 0.16, "ωB97M-V_chemical_potential_less_that_with_no_outer_waters_kJ_per_mol": -9.1}, {"hydrogen_bonds_given_to_the_outer_waters": 1, "hydrogen_bonds_taken_from_them": 2, "ωB97M-V_charge_on_them_e": 0.17, "ωB97M-V_chemical_potential_less_that_with_no_outer_waters_kJ_per_mol": -8.6}]}, {"species": "[HfF(OH)(H₂O)₅]²⁺", "spin": "singlet", "coordination_number": 7, "shape": "distorted pentagonal bipyramidal", "opposite_each_other": ["H₂O and OH"], "bonds_to_the_centre": [{"donor": "F", "B3LYP-D4_lengths_Å": [1.983], "ωB97M-V_bond_orders": [0.7]}, {"donor": "OH", "B3LYP-D4_lengths_Å": [1.958], "ωB97M-V_bond_orders": [0.97]}, {"donor": "H₂O", "B3LYP-D4_lengths_Å": [2.231, 2.242, 2.258, 2.29, 2.293], "ωB97M-V_bond_orders": [0.41, 0.4, 0.35, 0.34, 0.34]}], "ωB97M-V_charges_e": {"Hf": 1.84, "F": -0.56, "OH": -0.4, "H₂O, on average": 0.22}, "most_positive_proton": {"on": "O", "ωB97M-V_charge_e": 0.451, "B3LYP-D4_bond_length_Å": 0.972}, "ωB97M-V_levels_eV": {"highest filled": -11.702, "lowest empty": 0.352}, "ωB97M-V_dipole_D": 16.42, "ωB97M-V_SMD_solvation_energy_kJ_per_mol": -1024.4, "CCSD_T1_diagnostic": 0.0139, "B3LYP-D4_zero_point_energy_kJ_per_mol": 359.1, "symmetry_number": 1, "searched": {"relaxations by the learned potential": 264, "constitutions ranked by DFT": 14, "forms that DFT began to relax": 6}, "other_forms": [{"form": "[HfF(OH)(H₂O)₆]²⁺", "spin": "singlet", "shape": "dodecahedral", "donors": {"F": 1, "H₂O": 6, "OH": 1}, "free_energy_above_it_with_no_outer_waters_kJ_per_mol": {"ωB97M-V": 4.6, "PBE0-D3(BJ)": 11.5, "r²SCAN-D4": 4.0, "LC-ωPBE-D3(BJ)": 11.3}}, {"form": "[HfF(OH)(H₂O)₄]²⁺", "spin": "singlet", "shape": "octahedral", "donors": {"F": 1, "H₂O": 4, "OH": 1}, "free_energy_above_it_with_no_outer_waters_kJ_per_mol": {"ωB97M-V": 13.7, "PBE0-D3(BJ)": 9.9, "r²SCAN-D4": 18.0, "LC-ωPBE-D3(BJ)": 7.4}}], "B3LYP-D4_harmonic_wavenumbers_cm⁻¹": "62 72 104 117 123 145 149 155 167 179 182 195 209 214 238 266 273 280 292 294 302 313 328 339 355 360 377 403 524 561 584 590 599 625 638 1544 1562 1566 1572 1606 3732 3732 3735 3737 3738 3805 3808 3813 3813 3823 3838", "B3LYP-D4_atoms_Å": "Hf 0.000 0.000 0.000; F -0.813 0.981 1.519; O -1.378 -1.390 0.065; O 1.247 -0.506 1.779; O -0.080 -0.171 -2.286; O 1.428 -1.711 -0.527; O -1.038 1.782 -0.878; O 1.853 1.172 -0.540; H 2.001 1.472 -1.453; H 2.087 -0.989 1.720; H 1.037 -2.546 -0.836; H -1.286 2.493 -0.263; H -1.541 -2.157 -0.501; H -0.946 -0.074 -2.718; H 1.277 0.070 2.561; H -0.806 2.196 -1.726; H 0.330 -0.958 -2.681; H 2.202 -1.538 -1.089; H 2.721 0.916 -0.183", "forms_compared_with_outer_waters": {"about": "Each is from its own search, and as DFT left it. Their free energies are by ωB97M-V and the learned potential's vibrations, and are unsure by about 10 kJ/mol. ", "forms": [{"form": "[HfF(OH)(H₂O)₅]²⁺", "spin": "singlet", "shape": "capped trigonal prismatic", "donors": {"F": 1, "OH": 1, "H₂O": 5}, "free_energy_kJ_per_mol": 0}, {"form": "[HfF(OH)(H₂O)₆]²⁺", "spin": "singlet", "shape": "dodecahedral", "donors": {"F": 1, "H₂O": 6, "OH": 1}, "free_energy_kJ_per_mol": 6}]}, "its_clusters_with_outer_waters": [{"hydrogen_bonds_given_to_the_outer_waters": 9, "hydrogen_bonds_taken_from_them": 1, "ωB97M-V_charge_on_them_e": 0.74, "B3LYP-D4_bonds_to_the_centre_Å": {"F": [2.035], "OH": [1.993], "H₂O": [2.199, 2.224, 2.229, 2.246, 2.255]}, "ωB97M-V_chemical_potential_less_that_with_no_outer_waters_kJ_per_mol": -58.2}], "the_first_cluster's_B3LYP-D4_atoms_Å": "Hf 0.000 0.000 0.000; F -0.625 0.829 1.750; O -1.684 -1.064 0.046; O 1.331 -0.820 1.547; O -0.359 0.157 -2.212; O 0.875 -1.922 -0.792; O -0.755 2.049 -0.445; O 1.936 0.919 -0.595; H 2.059 1.466 -1.416; H 2.064 -1.466 1.383; H 0.236 -2.500 -1.299; H -0.815 2.656 0.309; H -1.935 -1.759 -0.577; H -1.102 -0.383 -2.591; H 1.604 -0.290 2.346; H -0.548 2.591 -1.271; H 0.403 0.027 -2.836; H 1.706 -1.894 -1.332; H 2.800 0.454 -0.429; O -0.898 -3.425 -2.100; H -0.530 -4.095 -2.696; H -1.387 -2.793 -2.679; O -0.424 1.041 4.426; H -0.638 0.941 3.471; H -0.918 0.337 4.874; O 2.133 0.432 3.777; H 2.603 1.271 3.650; H 1.255 0.671 4.173; O 1.704 -0.178 -3.928; H 2.290 -0.838 -3.481; H 1.502 -0.528 -4.809; O 3.130 -1.809 -2.317; H 3.721 -1.328 -1.688; H 3.580 -2.637 -2.542; O 3.841 -1.722 4.140; H 3.487 -2.369 4.768; H 3.202 -0.972 4.152; O -2.147 -1.405 -3.459; H -1.895 -1.276 -4.409; H -3.107 -1.283 -3.408; O -1.294 -0.988 -6.008; H -0.769 -1.728 -6.354; H -0.687 -0.231 -6.020; O 4.239 -0.424 -0.282; H 4.152 -1.100 0.436; H 5.094 0.016 -0.160; O 2.238 2.255 -2.911; H 3.083 2.674 -3.132; H 2.159 1.450 -3.478; O 3.566 -2.316 1.518; H 3.643 -3.259 1.308; H 3.732 -2.221 2.493; O -0.149 3.510 -2.530; H 0.725 3.131 -2.793; H -0.734 3.363 -3.289"}], "run_times": ["a search by a learned potential (OrbMol-v2, with a cheap continuum), with single points by B3LYP-D4 in C-PCM water in PySCF, 4 runs (2 to 25 atoms): 18 to 233 s each on 8 vCPUs (AMD EPYC, Intel Xeon).", "relaxation of the likeliest forms by B3LYP-D4 in C-PCM water, in PySCF, 2 runs (23 to 25 atoms): 520 to 755 s each on 8 vCPUs (AMD EPYC).", "a search by a learned potential (OrbMol-v2, with a cheap continuum), with single points and forces by B3LYP-D4 in C-PCM water in PySCF, 2 runs (25 to 26 atoms): 284 to 287 s each on 8 vCPUs (AMD EPYC, Intel Xeon).", "relaxation of the likeliest forms by B3LYP-D4 in C-PCM water, in PySCF, 2 runs (2 to 3 atoms): 16 to 17 s each on 4 vCPUs (AMD EPYC).", "vibrations by B3LYP-D4 in C-PCM water, in PySCF, 2 runs (2 to 3 atoms): 5 s each on 4 vCPUs (AMD EPYC).", "def2-TZVPD single points in PySCF, in four functionals in SMD water, and in ωB97M-V also in C-PCM and a vacuum, 10 runs (2 to 23 atoms): 9 to 672 s each on 4 vCPUs (AMD EPYC).", "vibrations by B3LYP-D4 in C-PCM water, in PySCF, 6 runs (16 to 23 atoms): 203 to 605 s each on 16 vCPUs (AMD EPYC, Intel Xeon).", "a search of outer waters by a learned potential (OrbMol-v2, with a cheap continuum), 9 runs (38 to 59 atoms): 374 to 1,417 s each on 32 vCPUs (AMD EPYC, Intel Xeon).", "relaxation with outer waters by B3LYP-D4 in C-PCM water, in PySCF, 15 runs (38 to 59 atoms): 313 to 1,274 s each on 16 vCPUs (AMD EPYC, Intel Xeon).", "a search of outer waters by a learned potential (OrbMol-v2, with a cheap continuum), with a closed-shell stand-in for the centre, 6 runs (55 to 59 atoms): 1,150 to 2,216 s each on 32 vCPUs (AMD EPYC, Intel Xeon).", "def2-TZVPD single points in PySCF, in three functionals in SMD water, 3 runs (55 to 56 atoms): 1,453 to 1,495 s each on 16 vCPUs (AMD EPYC, Intel Xeon).", "def2-TZVPD single points in PySCF, in three functionals in SMD water, 3 runs (58 to 59 atoms): 909 to 1,282 s each on 32 vCPUs (AMD EPYC, Intel Xeon).", "vibrations with outer waters by B3LYP-D4 in C-PCM water, in PySCF, 11 runs (38 to 59 atoms): 856 to 2,754 s each on 32 vCPUs (AMD EPYC, Intel Xeon).", "def2-TZVPD single points in PySCF, in three functionals in SMD water, 3 runs (38 atoms): 551 to 857 s each on 8 vCPUs (AMD EPYC, Intel Xeon)."]}